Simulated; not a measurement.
{"material": "amorphous Zr₅₈Ta₄₂ oxide", "family": "amorphous high-κ oxides", "design": {"base": "Zr", "second": "Ta", "second_percent": 42, "third": null, "third_percent": 0, "fourth": null, "fourth_percent": 0, "nitrogen": 0}, "nominal_atomic_percent": {"O": 68.85, "Ta": 13.08, "Zr": 18.07}, "method": "One cell of this glass, which learned potentials quenched from the melt and DFT then relaxed. One cell's values scatter about the glass's. Springs kept the hot anions from pairing. So fast a quench leaves more disorder than a real glass has, and the composition may really crystallise or unmix. VASP then calculated the cells in r²SCAN+rVV10 at one k-point, without spin. A cell counts as relaxed if no force is over 0.15 eV/Å. A learned potential proposes how the ions follow a strain or a field, and directions in which it slides are pinned. That can leave one cell's modulus a fifth too high. The moduli are Voigt's averages, an upper bound. Neighbours are counted within 1.32 times the cation's usual distance to its three nearest anions, and their means are over the cations. The mean bond length averages each kind of bond's median. The formation energy is from the elements' crystals and molecules, whose runs had their own cutoff and k-meshes, with no correction. The electrons' responses are plain r²SCAN's. The spectrum is of independent electrons on a finer mesh, with the empty bands raised by HSE06's shift. Tauc's line is fitted where α is 30,000 to 200,000 per cm, and no gap is given where it ends well below the cells' lowest transitions. The index is at 633 nm, from ε∞ in a finite field, with that spectrum's dispersion.", "check_against_measurements": {"summary": "Against measurements on dense films and bulk glasses of oxides and oxynitrides, this method's mean error, and its root-mean-square error in a change, were: density 1% low and 5% (45 cases); Young's modulus 18% low and 21% (29 cases); index 1% high and 3% (34 cases); dielectric constant κ 3% low and 37% (76 cases); Tauc gap 13% low and 23% (31 cases, and 1 with no value). Over amorphous materials of all sorts, they were 1% high and 2% for 50 bond lengths, and 1% high and 13% for 53 coordination numbers. No formation energy or thermal conductivity was compared.", "properties": {"density": {"bar": "met", "least_change_taken_as_resolved": "12%"}, "Young's modulus": {"bar": "missed, with an error in a change of 21% (23% among films), against a bar of 11% and 64% for predicting no change", "least_change_taken_as_resolved": "26%"}, "refractive index": {"bar": "missed, with an error in a change of 4.1% among films, against a bar of 3.5% and 19% for predicting no change", "least_change_taken_as_resolved": "7%"}, "dielectric constant κ": {"bar": "missed, with an error in a change of 37% (45% among films), against a bar of 15% and 90% for predicting no change", "least_change_taken_as_resolved": "57%"}, "Tauc gap": {"bar": "missed, with an error in a change of 23%, against a bar of 9% and 39% for predicting no change", "least_change_taken_as_resolved": "26%"}, "mean bond length": {"bar": "missed, with an error in a change of 2.7% among films, against a bar of 2% and 22% for predicting no change", "least_change_taken_as_resolved": "4%"}, "mean coordination number": {"bar": "missed, with an error in a change of 13% (15% among films), against a bar of 10% and 69% for predicting no change", "least_change_taken_as_resolved": "17%"}}}, "known_limit": "In the comparison with measurements, five of nine films with much La or Zr had a calculated κ of 1.6 to 1.8 times the measured one, though two of LaLuO₃ had a third too little. So a rise in κ that comes from adding either may not be real.", "atoms_in_the_cell": {"O": 71, "Ta": 14, "Zr": 18}, "density_g_per_cm3": 6.646, "youngs_modulus_gpa": 130.036, "mean_coordination": 6.188, "mean_bond_length_angstrom": 2.072, "formation_energy_ev_per_atom": -3.371, "static_dielectric_constant": 21.126, "refractive_index": 2.167, "tauc_gap_ev": 4.856, "bulk_modulus_gpa": 118.81, "shear_modulus_gpa": 49.346, "electronic_dielectric_constant": 4.518, "hse06_gap_between_levels_at_gamma_ev": 4.483, "failures": [], "structure_from_the_learned_potential": {"cubic_cell_side_angstrom": 11.02, "positions_angstrom": {"O": [[3.165, 5.467, 3.051], [7.336, 1.946, 4.739], [10.326, 10.507, 9.194], [5.014, 8.703, 7.645], [0.319, 9.559, 1.269], [1.259, 1.391, 6.139], [3.238, 9.074, 1.839], [9.349, 8.208, 2.471], [7.241, 5.292, 8.522], [3.912, 5.892, 7.926], [9.47, 4.678, 10.099], [7.867, 5.001, 3.806], [9.959, 0.642, 4.662], [2.964, 4.675, 0.509], [8.492, 9.239, 6.872], [4.186, 2.262, 5.007], [5.44, 0.727, 2.923], [1.158, 6.619, 1.425], [6.9, 2.476, 7.628], [10.644, 3.045, 7.707], [9.76, 3.15, 4.993], [5.386, 5.622, 10.062], [10.248, 8.632, 5.06], [7.714, 7.462, 4.314], [2.396, 7.71, 9.627], [2.228, 3.089, 2.755], [7.189, 10.531, 9.117], [5.733, 6.21, 2.856], [10.635, 7.382, 9.943], [4.419, 3.202, 7.949], [2.103, 2.876, 9.236], [1.214, 5.209, 8.661], [5.223, 8.972, 3.787], [0.992, 9.891, 3.749], [4.809, 3.165, 10.711], [9.915, 0.589, 2.13], [9.667, 3.179, 2.588], [9.768, 6.003, 5.292], [4.208, 6.443, 5.067], [2.818, 9.739, 5.717], [7.658, 1.957, 1.88], [7.38, 7.948, 9.201], [6.957, 6.903, 6.599], [0.779, 5.04, 3.816], [5.036, 0.775, 9.966], [0.361, 3.947, 0.644], [7.225, 4.918, 1.056], [7.955, 10.578, 3.494], [9.731, 6.939, 7.615], [5.906, 4.199, 5.719], [9.895, 2.101, 10.511], [5.117, 3.236, 2.203], [2.865, 10.228, 10.7], [0.766, 8.989, 7.24], [4.136, 6.98, 1.007], [2.828, 0.536, 3.655], [6.686, 8.384, 1.649], [1.263, 0.934, 0.36], [6.379, 10.599, 0.833], [1.444, 6.835, 6.206], [7.266, 2.674, 10.515], [8.848, 9.823, 0.158], [5.272, 0.522, 6.507], [3.227, 0.36, 8.129], [5.204, 8.728, 10.173], [9.702, 5.721, 2.115], [8.413, 7.235, 0.27], [2.141, 7.585, 4.029], [2.426, 4.279, 6.13], [3.648, 1.198, 1.242], [9.102, 0.963, 7.127]], "Ta": [[2.904, 4.357, 7.945], [2.354, 5.733, 4.834], [10.501, 1.927, 6.241], [6.039, 2.349, 6.013], [7.252, 8.989, 10.89], [9.78, 4.812, 3.849], [8.795, 1.674, 3.458], [1.256, 8.74, 5.4], [3.497, 8.459, 10.902], [1.639, 4.767, 1.737], [3.78, 2.145, 3.075], [8.807, 10.507, 8.166], [8.789, 7.552, 5.916], [6.299, 10.112, 2.764]], "Zr": [[10.403, 0.271, 0.123], [5.863, 1.672, 0.775], [4.965, 5.005, 0.914], [7.761, 6.622, 2.25], [0.839, 7.298, 8.317], [4.012, 7.504, 3.023], [8.76, 6.386, 9.313], [3.128, 0.625, 5.991], [2.09, 10.707, 1.909], [10.062, 9.866, 3.281], [10.567, 7.625, 0.938], [8.712, 3.552, 0.708], [5.13, 10.54, 8.294], [6.122, 3.676, 9.149], [6.201, 5.946, 4.908], [0.157, 3.545, 9.635], [3.086, 1.26, 10.136], [5.687, 6.967, 8.369]]}}, "structure_relaxed_by_dft": {"cubic_cell_side_angstrom": 10.989, "positions_angstrom": {"O": [[3.179, 5.481, 3.023], [7.293, 1.93, 4.77], [10.625, 10.858, 9.099], [4.908, 8.594, 7.721], [0.289, 9.58, 1.265], [1.195, 1.361, 6.198], [3.281, 9.086, 1.855], [9.272, 8.288, 2.39], [7.219, 5.191, 8.465], [3.802, 5.792, 7.841], [9.427, 4.698, 10.093], [7.867, 4.966, 3.741], [9.948, 0.66, 4.619], [2.958, 4.694, 0.468], [8.736, 9.045, 7.192], [4.176, 2.287, 4.995], [5.418, 0.726, 2.9], [1.221, 6.68, 1.41], [6.892, 2.347, 7.658], [10.486, 3.01, 7.726], [9.7, 3.131, 4.992], [5.315, 5.579, 9.946], [10.201, 8.623, 5.048], [7.759, 7.429, 4.31], [2.445, 7.662, 9.564], [2.219, 3.114, 2.729], [7.097, 10.446, 9.004], [5.745, 6.218, 2.842], [10.608, 7.384, 9.897], [4.399, 3.101, 7.829], [2.052, 2.82, 9.192], [1.191, 5.134, 8.61], [5.258, 8.931, 3.801], [0.992, 9.855, 3.737], [4.781, 3.161, 10.661], [9.717, 0.555, 2.079], [9.689, 3.172, 2.576], [9.769, 5.967, 5.283], [4.241, 6.357, 5.078], [2.799, 9.718, 5.725], [7.578, 2.075, 1.948], [7.14, 7.792, 9.227], [6.978, 6.876, 6.564], [0.793, 5.055, 3.769], [4.989, 0.755, 9.967], [0.341, 4.008, 0.638], [7.205, 4.999, 0.989], [7.906, 10.556, 3.589], [9.729, 6.74, 7.604], [5.967, 4.194, 5.787], [9.826, 2.143, 10.568], [5.091, 3.268, 2.186], [2.695, 10.187, 10.717], [0.739, 8.92, 7.236], [4.163, 6.985, 0.99], [2.806, 0.57, 3.684], [6.64, 8.4, 1.594], [1.258, 1.041, 0.47], [6.621, 10.66, 0.846], [1.453, 6.801, 6.179], [7.242, 2.659, 10.506], [8.898, 9.817, 10.529], [5.203, 0.487, 6.482], [3.189, 0.341, 8.132], [5.154, 8.974, 10.268], [9.703, 5.773, 2.113], [8.417, 7.322, 0.242], [2.185, 7.571, 4.034], [2.353, 4.193, 6.065], [3.645, 1.19, 1.253], [9.033, 0.798, 7.107]], "Ta": [[2.841, 4.231, 7.88], [2.394, 5.706, 4.827], [10.39, 1.86, 6.272], [5.988, 2.324, 6.052], [7.189, 8.989, 10.78], [9.798, 4.788, 3.831], [8.732, 1.715, 3.471], [1.256, 8.708, 5.395], [3.47, 8.455, 10.891], [1.647, 4.793, 1.714], [3.772, 2.168, 3.063], [8.923, 10.433, 8.383], [8.833, 7.506, 5.952], [6.31, 10.093, 2.768]], "Zr": [[10.435, 0.302, 0.111], [5.828, 1.665, 0.772], [4.969, 5.009, 0.865], [7.759, 6.664, 2.232], [0.866, 7.224, 8.301], [4.029, 7.499, 3.017], [8.681, 6.357, 9.284], [3.09, 0.647, 5.983], [2.089, 10.699, 1.938], [10.019, 9.886, 3.289], [10.557, 7.623, 0.921], [8.676, 3.567, 0.734], [5.107, 10.467, 8.291], [6.101, 3.595, 9.103], [6.26, 5.891, 4.853], [0.113, 3.531, 9.605], [3.02, 1.2, 10.092], [5.606, 6.799, 8.203]]}}, "run_times": ["melt and quench on the learned potential PET-MAD-S 1.6 (with VASP's single points, to correct its pressure), 6 runs (96 to 103 atoms): 2,937 to 6,684 s each on 4 vCPUs (AMD EPYC, Intel Xeon).", "r²SCAN+rVV10 relaxation in VASP, 6 runs (96 to 103 atoms): 292 to 2,525 s each on 16 vCPUs (AMD EPYC, Intel Xeon).", "r²SCAN response to a field in VASP, 4 runs (96 to 103 atoms): 1,552 to 2,463 s each on 16 vCPUs (AMD EPYC).", "r²SCAN+rVV10 force constants in VASP, 4 runs (96 to 103 atoms): 435 to 682 s each on 16 vCPUs (AMD EPYC, Intel Xeon).", "r²SCAN+rVV10 elastic constants in VASP, 6 runs (96 to 103 atoms): 807 to 1,195 s each on 16 vCPUs (AMD EPYC, Intel Xeon).", "HSE06 levels in VASP, 4 runs (96 to 103 atoms): 176 to 228 s each on 16 vCPUs (AMD EPYC, Intel Xeon).", "r²SCAN optical spectrum in VASP, 4 runs (96 to 103 atoms): 609 to 1,010 s each on 16 vCPUs (AMD EPYC, Intel Xeon)."]}